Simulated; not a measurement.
{"formula": "BaScP", "space_group": "P4/nmm", "property": "optical response and colour of a metal", "method": {"name": "r²SCAN+rVV10", "program": "dft", "known_error": "In our tests on 21 metals, its reflectance near 633 nm missed the measured one by 4 percentage points in the median, but by 19 to 28 in copper, TiN and AuAl₂, and in an earlier test by 38 in VN."}, "notes": ["The spectrum is that of independent particles, without local fields or spin–orbit coupling. The free electrons' damping isn't calculated, but taken as 0.1 eV. The transitions between bands are smeared by 0.1 eV, and their lifetimes, which would smooth peaks and dips, are left out.", "A reflectance is a flat surface's at normal incidence, and the colour is that of its mirror reflection in daylight. They and ε are means over polarisations. The film is free-standing and has that mean ε, and the sunlight is AM1.5G. The sphere is far smaller than the wavelength, and a value for a range is a mean over photon energy. The dip is the lowest clear local minimum from 390 to 750 nm, and its place is only rough.", "These are the figures of the magnetic order that is given, and can change much with that order. The plasma energy and colour can be far off if the moments are false. Local fields would change ε most for light polarised perpendicular to its layers.", "The lowest plasmon is taken as the first energy at which ε₁ rises through zero with an ε₂ under 2, or under 5 if that zero is sharp. The strongest peak of energy loss can lie far higher. Over 8 eV ε₁ often grazes zero, so the plasmon can be many eV wide, and another zero could have counted. Its energy hasn't been tested against measurement."], "caution": "The crystal's structure or ground state is in some doubt; see the notes after the results.", "structure": {"origin_choice": 2, "cell": {"a": 4.261, "c": 10.315}, "sites": [["Ba", "2c", 0.25, 0.25, 0.3075], ["Sc", "2a", 0.75, 0.25, 0], ["P", "2c", 0.25, 0.25, 0.8422]], "relaxed_in": "r²SCAN+rVV10", "starting_structure": "a calculated one from the Alexandria database"}, "values": {"unscreened_plasma_energy_of_free_electrons_eV": 1.69, "least_unscreened_plasma_energy_over_polarisations_eV": 1.53, "polarisation_of_plasmon_and_onset": "along c", "lowest_plasmon_eV": 8.88, "interband_onset_eV": null, "reflectance_percent": {"450 nm": 24, "550 nm": 27, "633 nm": 24, "650 nm": 22}, "permittivity_at_633_nm": {"ε1": 4.8, "ε2": 4.3}, "dip_in_reflectance": {"wavelength_nm": 690, "reflectance_percent": 21}, "interband_ε2": {"0.5 eV": 30, "0.75 eV": 21, "1 eV": 13, "1.25 eV": 8.3, "1.5 eV": 6.6, "2 eV": 4.5, "3 eV": 6.8, "5 eV": 6.6}, "colour_CIELAB": {"L*": 58, "a*": -1, "b*": 2, "C*": 2}, "sunlight_absorbed_by_an_opaque_piece_percent": 66, "daylight_through_a_10_nm_film_percent": 59, "width_of_hyperbolic_range_eV": 0.0, "absorption_of_a_small_sphere_in_water_um2_per_um3": {"400 to 700 nm": 14, "700 to 1350 nm": 13}, "mean_interband_ε2_from_800_to_2500_nm": 15}, "ground_state": {"method": "r²SCAN+rVV10", "program": "dft", "energy_above_hull_meV_per_atom": 41, "magnetic_order": "ferromagnetic"}, "notes_on_the_results": {"notes": ["The free electrons' plasma energy is 1.69 eV (1.5 across c and 2.0 along c). The plasmon is given for light polarised along c, where the crystal conducts best. That polarisation's ε₁ first rises through zero at 0.34 eV, but with an ε₂ of 40 that is too damped to count as a plasmon. The lowest zero that is sharp, or has little loss, is the plasmon at 8.88 eV.", "Up to 8 eV, the mean ε₂ of the transitions between bands has local peaks of 7.6 at 3.2 eV and 6.9 at 5.6 eV. For light polarised along c, the ε₂ of the transitions between bands is already over 1 at 0.3 eV, the lowest energy that is looked at, so no onset is given. A clear window, in which it stays under 1 just above the plasmon, is looked for only where the plasmon lies under 5 eV.", "At 633 nm, depending on the polarisation, it reflects 22% across c and 26% along c, a contrast of 4 points.", "Between 0.5 and 5 eV, a small sphere of it in water absorbs with its most prominent peak at 1.60 eV, where its cross-section for each volume is 19 μm² per μm³ and ε is −0.67 + 6.0i for the polarisation that absorbs most. By 5 eV that cross-section has risen further, to 48. The sphere's plasmon needs ε₁ near −3.5 and a small ε₂.", "From 1.26 eV to 1.66 eV, ε₁ is negative for one polarisation and positive for another, and that is the widest of several such stretches. But to count as hyperbolic it has to be larger in size than ε₂ in both, and no such range is 0.05 eV wide. Within that stretch it comes nearest at 1.35 eV, where ε is 1.9 + 6.2i across c and −2.5 + 8.9i along c.", "The remaining notes are on the crystal's structure and ground state.", "DFT often gives a metal weak moments that the real one lacks, so this one's may not be real."]}, "run_times": {"this_property": ["r²SCAN+rVV10 single point with independent-particle optics (6 atoms, 512 k-points, 99 bands, k·p interpolation between the k-points, spin-polarised): 2.2 min on 4 vCPUs (AMD EPYC)."]}}